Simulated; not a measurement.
{"formula": "VWCr14", "space_group": "Cmmm", "property": "electric field gradients and quadrupole couplings", "method": {"name": "r²SCAN", "program": "dft", "known_error": "In our tests on 74 crystals, none a known magnet or with a U, 83 quadrupole couplings lay typically 10% from the measured ones, but small ones can be far off, and in four salts with nearly degenerate d orbitals Fe's Mössbauer splittings were mostly 1.6 to 3 times too large."}, "notes": ["The gradients are for atoms at rest. Vzz is the tensor's principal value of largest size. A coupling is the size of eQVzz/h, for the isotope's tabulated quadrupole moment Q (Stone, IAEA, INDC(NDS)-0833, 2021). A site's number counts its element's sites in the structure's order.", "Spin–orbit coupling is left out, which can move the gradients at and beside W. In our tests it moved some heavy elements' by next to nothing, and Bi's in Bi₂Se₃ by over half.", "We haven't compared a gradient at W with measurement, so the known error doesn't cover it.", "The gradients are those of the magnetic state, whose order, uneven filling of the orbitals or slight distortion can give a site a gradient or an asymmetry that the structure's symmetry forbids. Where it makes a site's atoms differ, the largest is given. An NQR line leaves out the hyperfine field of that order, which would split it.", "The remaining notes are on the crystal's structure and ground state.", "r²SCAN puts the magnetic metals Cr, Fe and Co too low in energy beside many of their compounds, so one that has been made can seem unstable, most of all where that element is among its competing phases.", "The magnetic orders were compared without spin–orbit coupling, which is strong on W, and can change which is lowest.", "r²SCAN can give a metal moments that are too large, or that the real one lacks, and can choose the wrong order.", "r²SCAN's large moments on Cr made several metals' volumes over 5% too large in our tests."], "structure": {"cell": {"a": 5.937, "b": 8.405, "c": 8.406}, "sites": [["V", "2a", 0, 0, 0], ["W", "2b", 0.5, 0, 0], ["Cr", "2c", 0.5, 0, 0.5], ["Cr", "2d", 0, 0, 0.5], ["Cr", "4e", 0.25, 0.25, 0], ["Cr", "4f", 0.25, 0.25, 0.5], ["Cr", "8n", 0, 0.2492, 0.2527], ["Cr", "8o", 0.2492, 0, 0.2511]], "relaxed_in": "r²SCAN", "starting_structure": "a calculated one from the Alexandria database"}, "values": {"sites": {"V": {"Vzz_1e21_V_per_m2": -1.23, "asymmetry": 0.67, "Vzz_axis": "along a", "isotope": "51V", "quadrupole_coupling_size_MHz": 1.55, "highest_NQR_line_MHz": 0.316}, "W": {"Vzz_1e21_V_per_m2": -5.71, "asymmetry": 0.32}, "Cr1": {"Vzz_1e21_V_per_m2": 0.33, "asymmetry": 0.57, "isotope": "53Cr", "quadrupole_coupling_size_MHz": 1.18, "highest_NQR_line_MHz": 0.621}, "Cr2": {"Vzz_1e21_V_per_m2": 0.33, "asymmetry": 0.24, "isotope": "53Cr", "quadrupole_coupling_size_MHz": 1.21, "highest_NQR_line_MHz": 0.609}, "Cr3": {"Vzz_1e21_V_per_m2": -1.15, "asymmetry": 0.74, "isotope": "53Cr", "quadrupole_coupling_size_MHz": 4.17, "highest_NQR_line_MHz": 2.26}, "Cr4": {"Vzz_1e21_V_per_m2": null}, "Cr5": {"Vzz_1e21_V_per_m2": 0.85, "asymmetry": 0.2, "isotope": "53Cr", "quadrupole_coupling_size_MHz": 3.07, "highest_NQR_line_MHz": 1.55}, "Cr6": {"Vzz_1e21_V_per_m2": -0.56, "asymmetry": 0.69, "isotope": "53Cr", "quadrupole_coupling_size_MHz": 2.03, "highest_NQR_line_MHz": 1.09}}}, "ground_state": {"method": "r²SCAN", "program": "dft", "energy_above_hull_meV_per_atom": 44, "magnetic_order": "ferrimagnetic"}, "notes_on_the_results": {"notes": ["In 10²¹ V/m², Vzz comes out as +0.12 (asymmetry 0.54) at Cr4. That isn't given as a value, since it changes much with the k-points.", "By Löwdin's projections, V's d orbitals hold 3.93 electrons, and dxy + dx²−y² − (dxz + dyz)/2 − dz² is 0.00, with z along the axis of Vzz. These counts move charge from anions to cations, so they compare only between sites with like neighbours, and to about 0.03 electron. A positive imbalance makes Vzz more positive, but uneven p orbitals, which aren't counted, often outweigh it.", "At W, Cr1, Cr2, Cr3, Cr5 and Cr6, a coarser mesh of k-points may change the gradient by up to a quarter, or by 0.04 × 10²¹ V/m² where it is small."]}, "run_times": {"this_property": ["r²SCAN single point with electric field gradients, 2 runs (16 atoms, spin-polarised): 38 s (420 k-points) and 68 s (960 k-points) on 16 vCPUs (AMD EPYC).", "r²SCAN single point (16 atoms, 968 k-points, spin-polarised): 1.8 min on 16 vCPUs (AMD EPYC).", "Together these used 57 vCPU-minutes."]}}